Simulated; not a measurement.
{"formula": "TaSe2Br2", "space_group": "P-1", "property": "relaxed structure and formation energy", "method": {"name": "r²SCAN+rVV10", "program": "dft", "known_error": "On layered crystals in our tests, it missed measured formation enthalpies by 0.08 eV per atom and volumes by 1.9% on average. Its competing phases and elements may have used any of our builds. Put on one zero, their energies agreed within 0.13 meV per atom in nine of ten, but about one magnetic run in fifty ended in another state."}, "notes": ["A learned potential took the relaxation's first steps, and DFT finished it. No distortion of lower symmetry was looked for, except any that an order of spins or orbitals brings, so the crystal may be unstable against one.", "The values with spin–orbit coupling rest on a further run, with no atom moved. All the others leave it out.", "The hull is built from a list of measured and predicted phases of these elements, in the same method. Most of those were relaxed by a learned potential and then loosely by DFT, which in a few left the potential's cell as it was.", "In our tests the cohesive energies of 22 transition metals missed by 0.4 eV per atom on average, and a compound carries its elements' errors in proportion.", "A label such as Se1 counts that element's sites, in the structure's order.", "The formation energy is relative to bcc Ta, trigonal Se and solid Br₂."], "caution": "Some of these results are doubtful; see the notes after them.", "values": {"formation_energy_eV_per_atom": -0.825, "energy_above_hull_meV_per_atom": 48, "cohesive_energy_eV_per_atom": 4.17, "band_gap_eV": 1.06, "gap_is_direct": false, "least_direct_gap_eV": 1.13, "density_g_per_cm3": 6.38, "volume_Å3_per_atom": 25.96, "magnetic_order": "none", "formation_energy_with_spin_orbit_eV_per_atom": -0.818, "band_gap_with_spin_orbit_eV": 1.05, "least_direct_gap_with_spin_orbit_eV": 1.12, "dimensions_of_bonding": 2, "is_polar": false, "nearest_neighbours_Å": {"Se–Se": 2.3, "Ta–Se": 2.61, "Ta–Br": 2.75}, "neighbours": {"Ta": "4 Se (2 at 2.61 and 2 at 2.63 Å), 4 Br (2 at 2.75 and 2 at 2.77 Å) and 1 Ta at 2.90 Å", "Se1": "1 Se at 2.30 Å and 2 Ta at 2.63 Å", "Se2": "1 Se at 2.30 Å and 2 Ta at 2.61 Å", "Br1": "2 Ta at 2.75 and 2.77 Å (107° apart)", "Br2": "2 Ta at 2.75 and 2.77 Å (107° apart)"}, "lowest_mixture_of_other_formulas": [{"formula": "TaBr5", "space_group": "Pnma", "share_of_atoms": 0.369, "formation_energy_eV_per_atom": -1.05, "structure_is_from": "the Materials Project"}, {"formula": "TaSe3", "space_group": "P2_1/m", "share_of_atoms": 0.369, "formation_energy_eV_per_atom": -0.762, "structure_is_from": "the Materials Project"}, {"formula": "Ta3Se8Br6", "space_group": "P-1", "share_of_atoms": 0.262, "formation_energy_eV_per_atom": -0.778, "structure_is_from": "the Materials Project"}], "energy_above_that_mixture_meV_per_atom": 48}, "structure": {"cell": {"a": 6.648, "b": 6.708, "c": 7.435, "alpha": 68.11, "beta": 67.84, "gamma": 60.34}, "sites": [["Ta", "2i", 0.1233, 0.2514, 0.0004], ["Se", "2i", 0.0823, 0.5889, 0.6727], ["Se", "2i", 0.2589, 0.4628, 0.1343], ["Br", "2i", 0.169, 0.9792, 0.773], ["Br", "2i", 0.4157, 0.8562, 0.2272]], "relaxed_in": "r²SCAN+rVV10", "before_relaxation": {"source": "a calculated one from the Alexandria database", "space_group": "P-1", "cell": {"a": 6.735, "b": 6.782, "c": 8.139, "alpha": 68.76, "beta": 69.12, "gamma": 60.3}, "sites": [["Ta", "2i", 0.1248, 0.2498, 0.0001], ["Se", "2i", 0.0728, 0.5877, 0.7025], ["Se", "2i", 0.2614, 0.4649, 0.1192], ["Br", "2i", 0.1564, 0.9812, 0.7923], ["Br", "2i", 0.4241, 0.8589, 0.2078]]}}, "notes_on_the_results": {"notes": ["Through its 4 Se and 4 Br, Ta shares a face with 1 Ta, and edges with 2 Ta.", "The strongest bonds, judged by their lengths, form layers, and the shortest contact between those is Se–Br at 3.61 Å.", "Another structure of this formula, one built by analogy with a form of NbSe₂Br₂, in space group C2/m, lies 2 meV per atom below the crystal, which counts as a tie, and its volume is about 2% smaller.", "No lower state came from starting with parallel or opposed spins.", "The band gap is indirect, from a point near k = (0.08, 0.4, 0.54) to Γ. The least direct gap lies at a point near k = (0.12, 0.52, 0.44). Here k is in the reciprocal axes of the conventional cell.", "At its size, the gap in r²SCAN+rVV10 is typically 20 to 40% too narrow, by our tests, and can be under half the real one."]}, "run_times": {"relaxation_and_ground_state": ["The learned potential PET-MAD, first guess at the structure, which DFT may not use (10 atoms): 15 s on 4 vCPUs (AMD EPYC).", "r²SCAN+rVV10 single point (10 atoms, 48 k-points, spin-polarised): 13 s on 16 vCPUs (Intel Xeon).", "r²SCAN+rVV10 single point, 3 runs (10 atoms, 3×3×3 k-mesh): from 10 s (light settings) to 23 s (spin-polarised, light settings) on 4 vCPUs (Intel Xeon), summing to 46 s.", "r²SCAN+rVV10 relaxation, 2 runs (10 atoms): 19 s (168 k-points, 2 steps) and 21 s (48 k-points, 10 steps) on 16 vCPUs (Intel Xeon).", "r²SCAN+rVV10 single point with band energies, 3 runs (10 atoms, 48 k-points): from 10 s (bands at 54 k-points) to 11 s (bands at 60 k-points) on 16 vCPUs (Intel Xeon), summing to 32 s.", "r²SCAN+rVV10 single point with band energies (10 atoms, 48 k-points, bands at 15 k-points): 17 s on 4 vCPUs (Intel Xeon).", "r²SCAN+rVV10+SOC single point with band energies (10 atoms, 3×3×3 k-mesh, bands at 14 k-points): 12 s on 16 vCPUs (Intel Xeon).", "Together these used 31 vCPU-minutes."]}}